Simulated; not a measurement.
{"formula": "Mg7Ag2In", "space_group": "P3m1", "property": "Bader charges", "method": {"name": "r²SCAN, with Bader's analysis of the density", "program": "our DFT code", "known_error": "In our tests on over 100 crystals, our DFT code's and VASP's mean charges of an element differed by 0.01 e in the median, and by about 0.3 e at most, in perchlorates, where our DFT code's match a calculation with all the electrons."}, "notes": ["Sites are numbered by element in the order of the structure's list, and are given only where an element's atoms differ by 0.05 e or more.", "A Bader charge is not an oxidation state: in a salt it's usually smaller, and in an alloy it also counts how the atoms share the space.", "Our own script averages the atoms' charges, and gives any maximum of the density on a bond between two like atoms of a non-metal or metalloid to those atoms.", "Electrons between the atoms, as in an electride, count as an atom's unless the density has a maximum there."], "values": {"mean_charges_e": {"Mg": 1.38, "Ag": -3.27, "In": -3.11}, "charges_of_unlike_sites_e": {"Mg1": 1.38, "Mg2": 1.35, "Mg3": 1.39, "Mg4": 1.4, "Mg5": 1.35, "Mg6": 1.42, "Mg7": 1.35, "Ag1": -2.97, "Ag2": -3.56}, "mean_basin_volumes_Å3": {"Mg": 9.1, "Ag": 52.8, "In": 54.9}}, "structure": {"cell": {"a": 4.736, "c": 11.53}, "sites": [["Mg", "1a", 0, 0, 0], ["Mg", "1a", 0, 0, 0.2558], ["Mg", "1a", 0, 0, 0.5318], ["Mg", "1b", "1/3", "2/3", 0.3567], ["Mg", "1b", "1/3", "2/3", 0.8515], ["Mg", "1c", "2/3", "1/3", 0.1398], ["Mg", "1c", "2/3", "1/3", 0.6951], ["Ag", "1a", 0, 0, 0.7665], ["Ag", "1b", "1/3", "2/3", 0.1061], ["In", "1c", "2/3", "1/3", 0.426]], "relaxed_in": "r²SCAN", "starting_structure": "a calculated one from the Alexandria database"}, "ground_state": {"method": "r²SCAN", "program": "our DFT code", "energy_above_hull_meV_per_atom": 79, "magnetic_order": "none"}, "run_times": {"this_property": ["Our DFT code, r²SCAN single point with Bader charges (10 atoms, 540 k-points): 51 s on 4 vCPUs (Intel Xeon)."]}}